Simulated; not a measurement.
{"formula": "PbCuF4", "space_group": "I4/mcm", "property": "effective masses", "method": {"name": "r²SCAN without spin–orbit coupling or phonons, as the bare bands' conductivity masses, averaged over each edge's carriers at 300 K", "program": "The DFT code and BoltzTraP2 26.3.1"}, "notes": ["A carrier's mass is the harmonic mean over directions.", "The distance to the next band is the least at one k-point, among the states within 0.1 eV of the edge.", "The masses are averaged over magnetic domains.", "Spin–orbit coupling on its heavy atoms can change the masses markedly.", "The moments are held in their order, which a real crystal may have lost at 300 K. Another order, even of nearly the same energy, can halve or double a heavy mass.", "The remaining notes are on the crystal's structure and ground state.", "r²SCAN can choose the wrong magnetic order, or give one to a crystal that really has none."], "caution": "Some of these results are doubtful; see the notes after them.", "values": {"electron_mass_mₑ": 5.0, "electron_masses_by_direction_mₑ": {"in the ab plane": 6.9, "along c": 3.3}, "electron_density_of_states_mass_mₑ": 4.5, "effective_density_of_conduction_states_at_300_K_per_cm3": 2.4e+20, "distance_to_the_next_conduction_band_of_its_spin_eV": 0.01, "hole_mass_mₑ": 2.4, "hole_masses_by_direction_mₑ": {"in the ab plane": 2.2, "along c": 2.6}, "hole_density_of_states_mass_mₑ": 2.1, "effective_density_of_valence_states_at_300_K_per_cm3": 7.8e+19, "distance_to_the_next_valence_band_of_its_spin_eV": 0.01}, "structure": {"cell": {"a": 5.721, "c": 10.778}, "sites": [["Pb", "4a", 0, 0, 0.25], ["Cu", "4d", 0, 0.5, 0], ["F", "16l", 0.1681, 0.6681, 0.1218]], "relaxed_in": "r²SCAN", "starting_structure": "a calculated one, made by putting other elements into a structure from the Materials Project or the Crystallography Open Database and relaxing it with the learned potential PET-OMat"}, "ground_state": {"method": "r²SCAN", "program": "dft", "energy_above_hull_meV_per_atom": 2, "magnetic_order": "antiferromagnetic"}, "notes_on_the_results": {"notes": ["The gap of these bands, 1.94 eV, is well under HSE06's, 4.15, but HSE06 can overstate the gaps of such compounds, so either may be the nearer.", "The magnetic cell is twice as large as the crystal's primitive cell. That folds the bands, so the next band can be the same one, brought from another wavevector.", "The remaining notes are on the crystal's structure and ground state.", "Without a U, the gap in r²SCAN of a compound with moments on an open d shell can be several times too narrow."], "on_the_method": {"known_error": "We have no test on magnets or on bands as narrow as its electrons', whose masses depend strongly on the functional, and whose real carriers often hop as small polarons."}}, "run_times": {"this_property": ["r²SCAN single point with band energies, 5 runs (24 atoms, 128 k-points, spin-polarised): from 21 s (bands at 32 k-points) to 57 s (bands at 320 k-points) on 16 vCPUs (AMD EPYC), summing to 3.5 min.", "BoltzTraP2, band interpolation and Boltzmann transport (24 atoms, 16 bands, 300 irreducible k-points): 7 s on 4 vCPUs (Intel Xeon).", "Together these used 56 vCPU-minutes."]}}